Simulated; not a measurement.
{"series": "Bi adatoms on metals' bcc (100) faces", "what_changes": "the substrate's metal", "about": "These values are gathered from the members' own records, and the series may have further members that aren't given here. A pair of members is compared in the methods that have both. The methods disagree on it if two put it in opposite orders, each by more than any stated margin, and it's otherwise too close to tell if one is within that margin. Signs are counted likewise. A percentage is null where the mean size is within the margin. Agreement between methods doesn't show that they're right.", "quantities": [{"quantity": "barrier for hopping, in the easiest direction, in eV", "methods_and_checks": ["Plane-wave PAW in the DFT code. Sites and paths were searched on a learned potential that was corrected to each member's first method, and were converged in every semilocal one, while any hybrid's values are single points. A barrier for hopping is the highest saddle on the lowest route that was found from the adatom's lowest site to a copy of it, less that site's energy. On flat faces, mostly of metals, r²SCAN+rVV10's barriers have a median error of 26% against 87 measurements, which misses our mark of 20%."], "members": [{"member": "Fe(100)", "RPBE": 0.676, "r²SCAN+rVV10": 1.008}, {"member": "Nb(100)", "r²SCAN+rVV10": 1.695, "PBEsol": 1.591, "RPBE": 1.544}, {"member": "Mo(100)", "note": "Its own record lists a doubt.", "PBEsol": 1.039, "r²SCAN+rVV10": 0.945, "RPBE": 0.821}, {"member": "Ta(100)", "r²SCAN+rVV10": 1.766, "PBEsol": 1.725, "RPBE": 1.483}, {"member": "W(100)", "note": "Its own record lists a doubt.", "r²SCAN+rVV10": 0.959, "PBEsol": 0.96, "RPBE": 0.782}], "agreement": {"margin": 0.02, "r²SCAN+rVV10 against RPBE": {"on_each_member's_sign": {"agree": 5, "disagree": 0}, "on_each_pair's_order": {"agree": 6, "disagree": 3, "too_close_to_tell": 1}, "mean_difference": 0.213, "mean_absolute_difference_as_percent_of_the_mean_size": 20.1, "mean_absolute_difference_in_changes_between_members_as_percent_of_their_mean_size": 22.5}, "PBEsol against RPBE": {"on_each_member's_sign": {"agree": 4, "disagree": 0}, "on_each_pair's_order": {"agree": 5, "disagree": 1}, "mean_difference": 0.171, "mean_absolute_difference_as_percent_of_the_mean_size": 14.8, "mean_absolute_difference_in_changes_between_members_as_percent_of_their_mean_size": 21.2}}}, {"quantity": "barrier for exchange with a surface atom, in eV", "methods_and_checks": ["Plane-wave PAW in the DFT code. Sites and paths were searched on a learned potential that was corrected to each member's first method, and were converged in every semilocal one, while any hybrid's values are single points. In an exchange the adatom takes a surface atom's place, and that atom becomes the adatom. On flat faces, mostly of metals, r²SCAN+rVV10's barriers have a median error of 26% against 87 measurements, which misses our mark of 20%."], "members": [{"member": "Fe(100)", "RPBE": 1.1, "r²SCAN+rVV10": 1.461}, {"member": "Nb(100)", "r²SCAN+rVV10": 1.952, "PBEsol": 1.753, "RPBE": 1.79}], "agreement": {"margin": 0.02, "r²SCAN+rVV10 against RPBE": {"on_each_member's_sign": {"agree": 2, "disagree": 0}, "on_each_pair's_order": {"agree": 1, "disagree": 0}, "mean_difference": 0.261, "mean_absolute_difference_as_percent_of_the_mean_size": 18.1, "mean_absolute_difference_in_changes_between_members_as_percent_of_their_mean_size": 28.8}}}, {"quantity": "adsorption energy, in eV", "methods_and_checks": ["Plane-wave PAW in the DFT code. Sites and paths were searched on a learned potential that was corrected to each member's first method, and were converged in every semilocal one, while any hybrid's values are single points. An adsorption energy is from the clean slab and the free atom, and is negative where the atom binds. Against 26 measured adsorption energies of metal atoms, nearly all on metals, r²SCAN+rVV10's median error is 26% (0.53 eV; always guessing the measured median gives 15%), and it binds too strongly in 21. That misses our mark of 10%."], "members": [{"member": "Fe(100)", "RPBE": -3.347, "r²SCAN+rVV10": -4.039}, {"member": "Nb(100)", "r²SCAN+rVV10": -5.039, "PBEsol": -5.21, "RPBE": -4.249}, {"member": "Mo(100)", "note": "Its own record lists a doubt.", "PBEsol": -5.126, "r²SCAN+rVV10": -4.814, "RPBE": -4.088}, {"member": "Ta(100)", "r²SCAN+rVV10": -5.061, "PBEsol": -5.2, "RPBE": -4.262}, {"member": "W(100)", "note": "Its own record lists a doubt.", "r²SCAN+rVV10": -4.963, "PBEsol": -5.149, "RPBE": -4.16}], "agreement": {"margin": 0.02, "all methods": {"on_each_member's_sign": {"agree": 5, "disagree": 0}, "on_each_pair's_order": {"agree": 9, "disagree": 0, "too_close_to_tell": 1}}, "r²SCAN+rVV10 against RPBE": {"on_each_member's_sign": {"agree": 5, "disagree": 0}, "on_each_pair's_order": {"agree": 9, "disagree": 0, "too_close_to_tell": 1}, "mean_difference": -0.762, "mean_absolute_difference_as_percent_of_the_mean_size": 18.9, "mean_absolute_difference_in_changes_between_members_as_percent_of_their_mean_size": 14.8}, "PBEsol against RPBE": {"on_each_member's_sign": {"agree": 4, "disagree": 0}, "on_each_pair's_order": {"agree": 5, "disagree": 0, "too_close_to_tell": 1}, "mean_difference": -0.982, "mean_absolute_difference_as_percent_of_the_mean_size": 23.4, "mean_absolute_difference_in_changes_between_members_as_percent_of_their_mean_size": 53.7}}}]}